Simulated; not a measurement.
{"formula": "LaY4Ag", "space_group": "P4/mmm", "property": "magnetic ground state among collinear orders", "method": {"name": "r²SCAN", "program": "dft", "known_error": "On metals with no moment on V to Ni or in an f shell in our tests, it told rightly whether a magnet has a net moment or is an antiferromagnet in 4 of 7, gave moments to 7 of 18 that have no magnetic order, and made weak magnets' moments several times too large. Its competing phases and elements may have used any of our builds. Put on one zero, their energies agreed within 0.13 meV per atom in nine of ten, but about one magnetic run in fifty ended in another state."}, "notes": ["The moments are spins alone, and a site's is that within a sphere whose radius is about 0.4 of its atom's shortest bond.", "A label such as Y1 counts that element's sites, in the structure's order."], "caution": "Some of these results are doubtful; see the notes after them.", "structure": {"cell": {"a": 3.69, "c": 13.523}, "sites": [["La", "1a", 0, 0, 0], ["Y", "2g", 0, 0, 0.3674], ["Y", "2h", 0.5, 0.5, 0.1862], ["Ag", "1d", 0.5, 0.5, 0.5]], "relaxed_in": "r²SCAN", "starting_structure": "a calculated one from the Alexandria database"}, "values": {"magnetic_order": "antiferromagnetic", "kind_of_order_is_decided_in_this_method": true, "net_moment_μB_per_formula_unit": 0.0, "site_moments_μB": {"Y1": [0.3, -0.3], "Y2": [0.06, -0.06]}, "list_of_orders": [{"order": "the ground state's order", "energy_meV_per_magnetic_atom": -75}, {"order": "spins opposed in all of the Y1–Y1 pairs at 3.59 Å", "energy_meV_per_magnetic_atom": -54}, {"order": "parallel spins on Y1 and Y2 with La opposed", "energy_meV_per_magnetic_atom": 0}]}, "ground_state": {"method": "r²SCAN", "program": "dft", "energy_above_hull_meV_per_atom": 33}, "notes_on_the_results": {"notes": ["By their coarse meshes of k-points, the list's energies can be several meV off.", "Spins are parallel out to 9.00 Å, and opposed in all of the Y1–Y1 pairs at 9.94 Å and in none at 10.44 Å. The spins form (001) layers 3.6 to 9.9 Å apart, two up and two down. DFT often gives a metal weak moments that the real one lacks, so this one's may not be real.", "This is the lowest state found from 27 collinear starts. The list's distances and energies, per magnetic atom, are from rougher runs with fewer k-points, on one structure close to the final one. With the two compared states relaxed and with the full k-points, this state lies 24 meV per magnetic atom below parallel spins. The atoms that count as magnetic here are half of the Y."]}}